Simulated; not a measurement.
{"formula": "Ca2Pd4InSn", "space_group": "P-3m1", "property": "relaxed structure and formation energy", "method": {"name": "r²SCAN", "program": "dft", "known_error": "On alloys and other crystals with few anions or none in our tests, it missed measured formation enthalpies by 0.05 eV per atom and volumes by 1.5% on average. Its competing phases and elements may have used any of our builds. Put on one zero, their energies agreed within 0.13 meV per atom in nine of ten, but about one magnetic run in fifty ended in another state."}, "notes": ["A learned potential took the relaxation's first steps, and DFT finished it. No distortion of lower symmetry was looked for, except any that an order of spins or orbitals brings, so the crystal may be unstable against one.", "The values with spin–orbit coupling rest on a further run, with no atom moved. All the others leave it out.", "The hull is built from a list of measured and predicted phases of these elements, in the same method. Most of those were relaxed by a learned potential and then loosely by DFT, which in a few left the potential's cell as it was.", "In our tests the cohesive energies of 22 transition metals missed by 0.4 eV per atom on average, and a compound carries its elements' errors in proportion.", "The states at the Fermi level are averaged over about 0.1 eV.", "A label such as Pd1 counts that element's sites, in the structure's order.", "Our list of phases has no other structure of this formula, so none was compared.", "r²SCAN puts grey tin, the reference for Sn, about 0.1 eV per atom too far below white tin, the metal (against the real difference in Mehl et al., arXiv:2010.07168). So a metal's formation energy can be about 0.1 eV too high for each Sn atom, as our fit to measured intermetallics also finds, with a wide scatter. That changes its energy above the hull only where elemental Sn is a competing phase."], "values": {"formation_energy_eV_per_atom": -0.736, "energy_above_hull_meV_per_atom": 27, "cohesive_energy_eV_per_atom": 4.01, "band_gap_eV": 0.0, "states_at_fermi_level_per_eV_per_atom": 0.45, "unenhanced_sommerfeld_coefficient_mJ_per_K2_per_mol_of_atoms": 1.06, "density_g_per_cm3": 7.42, "volume_Å3_per_atom": 20.68, "magnetic_order": "none", "formation_energy_with_spin_orbit_eV_per_atom": -0.732, "band_gap_with_spin_orbit_eV": 0.0, "states_at_fermi_level_with_spin_orbit_per_eV_per_atom": 0.45, "dimensions_of_bonding": 3, "is_polar": false, "nearest_neighbours_Å": {"Pd–In": 2.73, "Pd–Sn": 2.73, "Ca–Pd": 2.96}, "neighbours": {"Ca": "8 Pd at 2.96 to 3.09 Å, 3 Sn at 3.49 Å and 3 In at 3.49 Å", "Pd1": "3 Sn at 2.73 Å, 4 Ca (1 at 2.96 and 3 at 3.09 Å) and 4 Pd (3 at 2.98 and 1 at 3.18 Å)", "Pd2": "3 In at 2.73 Å, 4 Ca (1 at 2.97 and 3 at 3.08 Å) and 4 Pd (3 at 2.99 and 1 at 3.18 Å)", "In": "6 Pd at 2.73 Å and 6 Ca at 3.49 Å", "Sn": "6 Pd at 2.73 Å and 6 Ca at 3.49 Å"}, "lowest_mixture_of_other_formulas": [{"formula": "CaPd3In2", "space_group": "P6mm", "share_of_atoms": 0.375, "formation_energy_eV_per_atom": -0.715, "structure_is_from": "our own calculations"}, {"formula": "Ca2Pd3Sn", "space_group": "R-3m", "share_of_atoms": 0.375, "formation_energy_eV_per_atom": -0.806, "structure_is_by_analogy": true}, {"formula": "CaPd2Sn", "space_group": "Pna2_1", "share_of_atoms": 0.25, "formation_energy_eV_per_atom": -0.767, "structure_is_by_analogy": true}], "energy_above_that_mixture_meV_per_atom": 27}, "structure": {"cell": {"a": 4.578, "c": 9.114}, "sites": [["Ca", "2d", "1/3", "2/3", 0.2501], ["Pd", "2d", "1/3", "2/3", 0.5751], ["Pd", "2d", "1/3", "2/3", 0.9239], ["In", "1a", 0, 0, 0], ["Sn", "1b", 0, 0, 0.5]], "relaxed_in": "r²SCAN", "before_relaxation": {"source": "a calculated one from the Open Quantum Materials Database", "space_group": "P-3m1", "cell": {"a": 4.614, "c": 9.056}, "sites": [["Ca", "2d", "1/3", "2/3", 0.25], ["Pd", "2d", "1/3", "2/3", 0.5802], ["Pd", "2d", "1/3", "2/3", 0.9197], ["In", "1a", 0, 0, 0], ["Sn", "1b", 0, 0, 0.5]]}}, "notes_on_the_results": {"notes": ["The formation energy is relative to fcc Ca, fcc Pd (ferromagnetic in r²SCAN, unlike the real metal; the moments lower that metal by about 10 meV per Pd atom), tetragonal In and grey Sn.", "No lower state came from starting with parallel spins."]}, "run_times": {"relaxation_and_ground_state": ["The learned potential PET-MAD, first guess at the structure, which DFT may not use (8 atoms): 13 s on 4 vCPUs (AMD EPYC).", "r²SCAN single point, 5 runs (8 atoms): from 9 s (243 k-points, light settings) to 19 s (576 k-points) on 4 vCPUs (AMD EPYC), summing to 64 s.", "r²SCAN relaxation (8 atoms, 243 k-points, 8 steps): 26 s on 4 vCPUs (AMD EPYC).", "r²SCAN relaxation (8 atoms, 576 k-points, 5 steps): 12 s on 16 vCPUs (AMD EPYC).", "r²SCAN single point with band energies (8 atoms, 375 k-points, bands at 178 k-points): 11 s on 16 vCPUs (AMD EPYC).", "r²SCAN single point with density of states (8 atoms, 196 k-points, 1,568-point k-mesh for the density of states): 12 s on 16 vCPUs (AMD EPYC).", "r²SCAN+SOC single point with density of states (8 atoms, 196 k-points, 1,568-point k-mesh for the density of states): 24 s on 16 vCPUs (AMD EPYC).", "Together these used 23 vCPU-minutes."]}}